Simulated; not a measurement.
{"formula": "Sc3Zn3O", "space_group": "Fd-3m", "property": "plasma frequency and Fermi velocity", "method": {"name": "r²SCAN", "program": "The DFT code and BoltzTraP2 26.3.1", "known_error": "In our tests on 28 metals, its plasma frequencies missed the measured ones by 13% in the median and were mostly too high, most of all in the magnets Fe and FeSn, at 1.7 and 2.6 times the measured."}, "notes": ["BoltzTraP2 interpolated the bands from 145 irreducible k-points. The sums over the Fermi surface are at 300 K, without spin–orbit coupling. The plasma frequency is Drude's, unscreened. All electrons are taken to have one mean free path λ, which isn't calculated. Correlations that make electrons heavier are left out."], "values": {"plasma_frequency_eV": 1.69, "rms_fermi_velocity_1e5_m_per_s": 1.69, "resistivity_times_mean_free_path_1e-16_ohm_m2": 32.4}, "structure": {"origin_choice": 2, "cell": {"a": 11.955}, "sites": [["Sc", "48f", 0.4367, 0.125, 0.125], ["Zn", "16c", 0, 0, 0], ["Zn", "32e", 0.2061, 0.2061, 0.2061], ["O", "16d", 0.5, 0.5, 0.5]], "relaxed_in": "r²SCAN", "starting_structure": "a calculated one from the Alexandria database"}, "ground_state": {"method": "r²SCAN", "program": "dft", "energy_above_hull_meV_per_atom": 0, "magnetic_order": "none"}, "notes_on_the_results": {"notes": ["On their own k-mesh, these sums have 0.58 states per eV and atom at the Fermi level."]}, "run_times": {"this_property": ["r²SCAN single point with band energies, 7 runs (28 atoms, 5×5×5 k-mesh): from 11 s (bands at 16 k-points) to 65 s (bands at 320 k-points) on 16 vCPUs (AMD EPYC), summing to 4.2 min.", "BoltzTraP2, band interpolation and Boltzmann transport, 4 runs (28 atoms, 9 bands): from 4 s (16 irreducible k-points) to 4 s (145 irreducible k-points) on 4 vCPUs (AMD EPYC), summing to 16 s.", "Together these used 69 vCPU-minutes."]}}